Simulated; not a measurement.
{"formula": "Fe5CoGe6", "space_group": "P2/m", "property": "Bader charges", "method": {"name": "r²SCAN, with Bader's analysis of the density", "program": "our DFT code", "known_error": "In our tests on over 100 crystals, our DFT code's and VASP's mean charges of an element differed by 0.01 e in the median, and by about 0.3 e at most, in perchlorates, where our DFT code's match a calculation with all the electrons."}, "notes": ["Sites are numbered by element in the order of the structure's list, and are given only where an element's atoms differ by 0.05 e or more.", "A Bader charge is not an oxidation state: in a salt it's usually smaller, and in an alloy it also counts how the atoms share the space.", "Our own script averages the atoms' charges, and gives any maximum of the density on a bond between two like atoms of a non-metal or metalloid to those atoms.", "Electrons between the atoms, as in an electride, count as an atom's unless the density has a maximum there.", "The remaining notes are on the crystal's structure and ground state.", "r²SCAN puts the magnetic metals Cr, Fe and Co too low in energy beside many of their compounds, so one that has been made can seem unstable, most of all where that element is among its competing phases.", "r²SCAN can give a metal moments that are too large, or that the real one lacks, and can choose the wrong order."], "values": {"mean_charges_e": {"Fe": 0.16, "Co": -0.15, "Ge": -0.11}, "charges_of_unlike_sites_e": {"Ge1": -0.09, "Ge2": -0.18, "Ge3": -0.06}, "mean_basin_volumes_Å3": {"Fe": 11.2, "Co": 11.5, "Ge": 17.7}}, "structure": {"cell": {"a": 5.025, "b": 4.044, "c": 8.543, "beta": 90.81}, "sites": [["Fe", "1a", 0, 0, 0], ["Fe", "1c", 0, 0, 0.5], ["Fe", "1d", 0.5, 0, 0], ["Fe", "2m", 0.2358, 0, 0.7513], ["Co", "1g", 0.5, 0, 0.5], ["Ge", "2m", 0.2597, 0, 0.2565], ["Ge", "2n", 0.2494, 0.5, 0.9143], ["Ge", "2n", 0.2529, 0.5, 0.5795]], "relaxed_in": "r²SCAN", "starting_structure": "a calculated one, made by putting other elements into a structure from the Materials Project or the Crystallography Open Database and relaxing it with the learned potential PET-OMat"}, "ground_state": {"method": "r²SCAN", "program": "our DFT code", "energy_above_hull_meV_per_atom": 77, "magnetic_order": "antiferromagnetic"}, "run_times": {"this_property": ["Our DFT code, r²SCAN single point with Bader charges (24 atoms, 240 k-points, spin-polarised): 1.9 min on 16 vCPUs (AMD EPYC)."]}}